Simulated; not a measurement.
{"formula": "CsBaAs3", "space_group": "C2/m", "property": "relaxed structure and formation energy", "method": {"name": "r²SCAN+rVV10", "program": "dft"}, "notes": ["A learned potential took the relaxation's first steps, and DFT finished it. No distortion of lower symmetry was looked for, except any that an order of spins or orbitals brings, so the crystal may be unstable against one.", "The hull is built from a list of measured and predicted phases of these elements, in the same method. Most of those were relaxed by a learned potential and then loosely by DFT, which in a few left the potential's cell as it was.", "A label such as As1 counts that element's sites, in the structure's order.", "The formation energy is relative to bcc Cs, bcc Ba and grey As.", "Our list of phases has no other structure of this formula, so none was compared."], "caution": "Some of these results are doubtful; see the notes after them.", "structure": {"cell": {"a": 9.641, "b": 8.702, "c": 9.529, "beta": 119.44}, "sites": [["Cs", "4g", 0, 0.2344, 0], ["Ba", "4i", 0.2609, 0, 0.4857], ["As", "4i", 0.1899, 0, 0.7833], ["As", "8j", 0.0403, 0.2347, 0.6458]], "relaxed_in": "r²SCAN+rVV10", "before_relaxation": {"source": "a guess, made by putting other elements into another crystal's structure, and relaxing or resizing it with learned potentials", "space_group": "C2/m", "cell": {"a": 9.744, "b": 8.752, "c": 9.635, "beta": 118.8}, "sites": [["Cs", "4g", 0, 0.2393, 0], ["Ba", "4i", 0.2546, 0, 0.484], ["As", "4i", 0.1773, 0, 0.7784], ["As", "8j", 0.0431, 0.2377, 0.6433]]}}, "values": {"formation_energy_eV_per_atom": -0.853, "energy_above_hull_meV_per_atom": 16, "cohesive_energy_eV_per_atom": 3.29, "band_gap_eV": 0.72, "gap_is_direct": false, "least_direct_gap_eV": 0.76, "density_g_per_cm3": 4.72, "volume_Å3_per_atom": 34.81, "magnetic_order": "none", "dimensions_of_bonding": 3, "is_polar": false, "nearest_neighbours_Å": {"As–As": 2.47, "Ba–As": 3.23, "Cs–As": 3.53}, "neighbours": {"Cs": "8 As at 3.53 to 4.05 Å", "Ba": "7 As at 3.23 to 3.60 Å [3 more As at 3.77 to 3.81 Å]", "As1": "2 As at 2.47 Å (111° apart), 1 Ba at 3.23 Å and 4 Cs (2 at 3.53 and 2 at 3.94 Å)", "As2": "2 As at 2.47 and 2.49 Å (112° apart), 4 Ba at 3.26 to 3.77 Å and 2 Cs at 3.58 and 4.05 Å"}, "lowest_mixture_of_other_formulas": [{"formula": "Cs2As3", "space_group": "Fmmm", "share_of_atoms": 0.5, "formation_energy_eV_per_atom": -0.591, "structure_is_from": "the Materials Project"}, {"formula": "Ba3As4", "space_group": "Fdd2", "share_of_atoms": 0.35, "formation_energy_eV_per_atom": -1.213, "structure_is_by_analogy": true}, {"formula": "BaAs2", "space_group": "Pc", "share_of_atoms": 0.15, "formation_energy_eV_per_atom": -0.992, "structure_is_from": "the Materials Project"}], "energy_above_that_mixture_meV_per_atom": 16}, "notes_on_the_results": {"notes": ["Through its 7 As, Ba shares a face with 1 Ba, edges with 2 Ba, and corners with 4 Ba. That count leaves out Cs.", "No moments survive from a start with parallel spins.", "The band gap is indirect, from a point near k = (0, 0.73, 0.5) to a point near k = (0.08, 0, −0.25). The least direct gap lies at a point near k = (0, 0.69, 0.5). Here k is in the reciprocal axes of the conventional cell.", "At its size, the gap in r²SCAN+rVV10 is typically 20 to 40% too narrow, by our tests, and can be under half the real one."], "on_the_method": {"known_error": "On compounds with a large volume per atom in our tests, it missed measured formation enthalpies by 0.06 eV per atom and volumes by 1.7% on average. Its competing phases and elements may have used any of our builds. Put on one zero, their energies agreed within 0.13 meV per atom in nine of ten, but about one magnetic run in fifty ended in another state."}}, "run_times": {"relaxation_and_ground_state": ["The learned potential PET-MAD, first guess at the structure, which DFT may not use (10 atoms): 9 s on 4 vCPUs (AMD EPYC).", "r²SCAN+rVV10 single point (10 atoms, 36 k-points, spin-polarised): 21 s on 4 vCPUs (AMD EPYC).", "r²SCAN+rVV10 single point (10 atoms, 128 k-points): 9 s on 16 vCPUs (AMD EPYC).", "r²SCAN+rVV10 relaxation (10 atoms, 63 k-points, 8 steps): 15 s on 16 vCPUs (AMD EPYC).", "r²SCAN+rVV10 single point with band energies, 3 runs (10 atoms, 72 k-points): from 9 s (bands at 72 k-points) to 14 s (bands at 108 k-points) on 16 vCPUs (AMD EPYC), summing to 33 s.", "Together these used 17 vCPU-minutes."]}}